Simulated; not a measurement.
{"material": "amorphous Al₅₇Si₃₃B₁₀ oxide", "family": "silicate glasses and oxynitrides", "design": {"base": "Al", "second": "B", "second_percent": 10, "third": "Si", "third_percent": 33, "fourth": null, "fourth_percent": 0, "nitrogen": 0}, "nominal_atomic_percent": {"Al": 21.39, "B": 3.75, "O": 62.48, "Si": 12.38}, "method": "One cell of this glass, which learned potentials quenched from the melt and DFT then relaxed. One cell's values scatter about the glass's. Springs kept the hot anions from pairing. So fast a quench leaves more disorder than a real glass has, and the composition may really crystallise or unmix. VASP then calculated the cells in r²SCAN+rVV10 at one k-point, without spin. A cell counts as relaxed if no force is over 0.15 eV/Å. A learned potential proposes how the ions follow a strain or a field, and directions in which it slides are pinned. That can leave one cell's modulus a fifth too high. The moduli are Voigt's averages, an upper bound. Neighbours are counted within 1.32 times the cation's usual distance to its three nearest anions, and their means are over the cations. The mean bond length averages each kind of bond's median. The formation energy is from the elements' crystals and molecules, whose runs had their own cutoff and k-meshes, with no correction. The electrons' responses are plain r²SCAN's. The spectrum is of independent electrons on a finer mesh, with the empty bands raised by HSE06's shift. Tauc's line is fitted where α is 30,000 to 200,000 per cm, and no gap is given where it ends well below the cells' lowest transitions. The index is at 633 nm, from ε∞ in a finite field, with that spectrum's dispersion.", "check_against_measurements": {"summary": "Against measurements on dense films and bulk glasses of oxides and oxynitrides, this method's mean error, and its root-mean-square error in a change, were: density 1% low and 5% (45 cases); Young's modulus 18% low and 21% (29 cases); index 1% high and 3% (34 cases); dielectric constant κ 3% low and 37% (76 cases); Tauc gap 13% low and 23% (31 cases, and 1 with no value). Over amorphous materials of all sorts, they were 1% high and 2% for 50 bond lengths, and 1% high and 13% for 53 coordination numbers. No formation energy or thermal conductivity was compared.", "properties": {"density": {"bar": "met", "least_change_taken_as_resolved": "12%"}, "Young's modulus": {"bar": "missed, with an error in a change of 21% (23% among films), against a bar of 11% and 64% for predicting no change", "least_change_taken_as_resolved": "26%"}, "refractive index": {"bar": "missed, with an error in a change of 4.1% among films, against a bar of 3.5% and 19% for predicting no change", "least_change_taken_as_resolved": "7%"}, "dielectric constant κ": {"bar": "missed, with an error in a change of 37% (45% among films), against a bar of 15% and 90% for predicting no change", "least_change_taken_as_resolved": "45%"}, "Tauc gap": {"bar": "missed, with an error in a change of 23%, against a bar of 9% and 39% for predicting no change", "least_change_taken_as_resolved": "26%"}, "mean bond length": {"bar": "missed, with an error in a change of 2.7% among films, against a bar of 2% and 22% for predicting no change", "least_change_taken_as_resolved": "4%"}, "mean coordination number": {"bar": "missed, with an error in a change of 13% (15% among films), against a bar of 10% and 69% for predicting no change", "least_change_taken_as_resolved": "17%"}}}, "atoms_in_the_cell": {"Al": 22, "B": 4, "O": 63, "Si": 12}, "density_g_per_cm3": 2.702, "youngs_modulus_gpa": 108.929, "mean_coordination": 4.158, "mean_bond_length_angstrom": 1.717, "formation_energy_ev_per_atom": -3.035, "bulk_modulus_gpa": 82.391, "shear_modulus_gpa": 42.562, "failures": [], "structure_from_the_learned_potential": {"cubic_cell_side_angstrom": 10.7, "positions_angstrom": {"Al": [[6.787, 5.781, 8.144], [8.511, 9.37, 7.044], [7.453, 5.761, 5.482], [10.008, 5.628, 6.861], [7.792, 5.321, 0.656], [10.698, 4.419, 0.922], [4.766, 3.225, 3.671], [1.768, 8.719, 0.418], [9.397, 8.66, 3.721], [8.0, 9.916, 1.802], [4.671, 1.662, 9.587], [7.607, 8.115, 9.88], [5.793, 8.87, 3.337], [2.789, 3.743, 0.262], [3.337, 9.583, 5.274], [0.437, 9.675, 5.612], [8.643, 3.352, 4.914], [9.832, 7.124, 1.428], [4.48, 8.005, 9.071], [10.664, 5.587, 4.156], [1.645, 7.05, 6.793], [4.501, 6.703, 0.88]], "B": [[2.229, 6.182, 1.313], [0.012, 3.54, 8.768], [3.058, 5.692, 8.969], [1.911, 9.897, 8.804]], "O": [[6.922, 9.092, 6.566], [4.893, 10.665, 10.032], [0.48, 2.221, 8.624], [2.666, 8.984, 9.558], [4.922, 8.732, 4.912], [5.111, 7.369, 2.613], [8.343, 7.015, 0.278], [0.685, 4.109, 3.577], [1.353, 3.315, 1.298], [1.913, 8.655, 6.008], [3.636, 2.342, 0.046], [0.592, 9.529, 8.596], [8.603, 2.944, 3.267], [3.871, 0.34, 5.958], [9.407, 8.871, 1.859], [2.822, 6.298, 7.771], [4.04, 6.384, 9.736], [2.674, 10.027, 3.74], [3.266, 5.269, 1.281], [8.276, 6.01, 7.146], [9.245, 5.045, 5.111], [0.687, 6.125, 5.681], [7.565, 9.171, 3.441], [2.443, 4.631, 9.487], [6.235, 2.277, 9.893], [10.169, 7.069, 3.315], [7.862, 3.352, 0.797], [6.829, 1.896, 6.901], [6.35, 7.353, 8.923], [5.82, 4.404, 7.67], [0.209, 7.912, 10.56], [9.241, 2.347, 6.151], [0.145, 9.823, 3.85], [7.239, 6.34, 3.815], [1.429, 10.044, 1.421], [1.026, 1.415, 3.088], [9.324, 5.3, 1.574], [0.913, 5.946, 1.306], [2.716, 7.466, 1.229], [9.562, 8.827, 5.698], [7.171, 9.503, 0.214], [5.482, 10.037, 2.058], [8.734, 0.228, 7.662], [3.132, 2.913, 3.263], [8.002, 0.906, 1.746], [6.139, 5.632, 1.354], [6.055, 2.53, 2.735], [4.975, 4.94, 3.708], [4.497, 2.105, 7.886], [8.908, 8.508, 8.701], [2.307, 0.394, 8.368], [10.632, 4.291, 7.666], [0.177, 7.065, 7.902], [8.525, 2.631, 8.745], [4.952, 8.302, 0.122], [0.557, 0.446, 6.427], [10.382, 4.036, 10.001], [2.248, 2.361, 6.591], [6.044, 6.634, 6.262], [4.733, 2.831, 5.538], [7.397, 4.839, 9.653], [7.012, 3.991, 5.459], [4.443, 8.517, 7.401]], "Si": [[7.488, 3.174, 9.852], [7.56, 2.374, 2.188], [5.525, 9.799, 0.475], [3.76, 1.808, 6.508], [10.492, 8.182, 9.004], [1.375, 10.536, 2.949], [5.918, 5.97, 2.99], [1.266, 1.412, 7.481], [1.585, 2.927, 2.924], [8.387, 1.74, 7.367], [5.64, 8.196, 6.364], [6.004, 3.246, 6.596]]}}, "structure_relaxed_by_dft": {"cubic_cell_side_angstrom": 10.68, "positions_angstrom": {"Al": [[6.766, 5.79, 8.125], [8.499, 9.336, 7.037], [7.436, 5.751, 5.48], [9.991, 5.631, 6.841], [7.776, 5.314, 0.659], [10.672, 4.401, 0.938], [4.76, 3.224, 3.672], [1.773, 8.699, 0.416], [9.368, 8.639, 3.713], [8.013, 9.902, 1.783], [4.657, 1.648, 9.545], [7.597, 8.101, 9.866], [5.771, 8.889, 3.325], [2.789, 3.717, 0.269], [3.331, 9.562, 5.265], [0.437, 9.638, 5.598], [8.63, 3.348, 4.91], [9.816, 7.101, 1.437], [4.464, 8.014, 9.063], [10.641, 5.57, 4.148], [1.663, 7.021, 6.765], [4.491, 6.689, 0.875]], "B": [[2.224, 6.16, 1.323], [0.0, 3.537, 8.76], [3.062, 5.663, 8.943], [1.922, 9.888, 8.786]], "O": [[6.906, 9.084, 6.561], [4.912, 10.628, 9.957], [0.463, 2.211, 8.602], [2.68, 8.974, 9.542], [4.914, 8.723, 4.903], [5.096, 7.374, 2.612], [8.334, 7.001, 0.282], [0.687, 4.092, 3.589], [1.356, 3.306, 1.307], [1.915, 8.635, 5.997], [3.606, 2.298, 0.027], [0.602, 9.516, 8.582], [8.596, 2.945, 3.261], [3.856, 0.348, 5.938], [9.405, 8.849, 1.848], [2.829, 6.245, 7.732], [4.026, 6.382, 9.716], [2.666, 9.997, 3.73], [3.267, 5.245, 1.281], [8.26, 6.017, 7.131], [9.224, 5.039, 5.109], [0.691, 6.114, 5.658], [7.546, 9.166, 3.417], [2.447, 4.603, 9.478], [6.206, 2.285, 9.873], [10.135, 7.048, 3.315], [7.83, 3.354, 0.796], [6.818, 1.874, 6.874], [6.337, 7.359, 8.907], [5.811, 4.398, 7.667], [0.224, 7.882, 10.536], [9.236, 2.337, 6.137], [0.136, 9.792, 3.843], [7.23, 6.339, 3.818], [1.416, 10.025, 1.411], [1.006, 1.405, 3.091], [9.297, 5.277, 1.589], [0.905, 5.926, 1.326], [2.713, 7.446, 1.23], [9.54, 8.79, 5.687], [7.162, 9.487, 0.218], [5.44, 10.049, 2.046], [8.727, 0.215, 7.656], [3.133, 2.886, 3.262], [7.998, 0.912, 1.728], [6.126, 5.635, 1.353], [6.047, 2.518, 2.744], [4.961, 4.939, 3.7], [4.503, 2.121, 7.849], [8.897, 8.488, 8.691], [2.31, 0.412, 8.352], [10.594, 4.295, 7.662], [0.191, 7.054, 7.875], [8.497, 2.625, 8.723], [4.94, 8.29, 0.132], [0.569, 0.436, 6.399], [10.356, 4.017, 10.002], [2.236, 2.38, 6.575], [6.022, 6.62, 6.26], [4.725, 2.832, 5.516], [7.383, 4.844, 9.632], [7.003, 3.98, 5.461], [4.422, 8.51, 7.389]], "Si": [[7.462, 3.18, 9.827], [7.551, 2.374, 2.183], [5.513, 9.791, 0.467], [3.745, 1.82, 6.478], [10.483, 8.164, 8.984], [1.363, 10.507, 2.942], [5.906, 5.978, 2.99], [1.256, 1.415, 7.457], [1.584, 2.91, 2.929], [8.375, 1.726, 7.349], [5.623, 8.189, 6.354], [5.984, 3.231, 6.599]]}}, "run_times": ["melt and quench on the learned potential PET-MAD-S 1.6 (with VASP's single points, to correct its pressure), 6 runs (96 to 104 atoms): 8,415 to 8,962 s each on 4 vCPUs (AMD EPYC).", "r²SCAN+rVV10 relaxation in VASP, 6 runs (96 to 104 atoms): 283 to 625 s each on 16 vCPUs (AMD EPYC, Intel Xeon).", "r²SCAN response to a field in VASP, 4 runs (96 to 101 atoms): 883 to 2,445 s each on 16 vCPUs (AMD EPYC).", "r²SCAN response to a field in VASP (again, by damped steps, as the Born charges had missed their sum rule) (101 atoms): 1,943 s on 16 vCPUs (AMD EPYC).", "r²SCAN+rVV10 force constants in VASP, 4 runs (96 to 101 atoms): 429 to 673 s each on 16 vCPUs (AMD EPYC, Intel Xeon).", "r²SCAN+rVV10 elastic constants in VASP, 6 runs (96 to 104 atoms): 605 to 967 s each on 16 vCPUs (AMD EPYC, Intel Xeon).", "HSE06 levels in VASP, 4 runs (96 to 101 atoms): 118 to 162 s each on 16 vCPUs (AMD EPYC, Intel Xeon).", "r²SCAN optical spectrum in VASP, 4 runs (96 to 101 atoms): 398 to 570 s each on 16 vCPUs (AMD EPYC, Intel Xeon)."]}